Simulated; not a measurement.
{"material": "amorphous SiO₂/largely crystalline HfO₂ with an oxide layer of 50% Nb and 50% W", "family": "dipole layers between amorphous silica and largely crystalline hafnia", "design": {"dopant": "W", "codopant": "Nb", "share": 50}, "added_cations_1e14_per_cm2": {"Nb": 3.63, "W": 3.63}, "method": "Learned potentials made this structure. NEP89 quenched the two films, and PET-MAD relaxed them, and then, with every mass set to 25 u, melted the middle of the stack at 5000 K, held it at 3200 K for 4.5 ps, cooled it to 1400 K in 9 ps and then to 100 K, and relaxed it. r²SCAN at 500 eV (PAW, Γ point, dipole correction) then relaxed it for up to 12 steps, towards 0.12 eV/Å. Atoms tagged 0 stayed where the potentials put them, and those tagged 2 moved as one body. The undoped stacks' and crystalline oxides' values were calculated beforehand in the DFT code, with the same PAW files. A threshold shift is the vacuum step of a blank, which is the same stack with a layer of HfO₂, less this stack's.", "check_against_measurements": "This method missed its check: for six elements, differences between mean shifts were 0.32 V off, where 0.25 was allowed and predicting no change gives 0.44. That supports a large change's direction, and not its size. The other quantities are unchecked. No measured shift was compared for Nb. No measured shift was compared for W.", "limits": "There is no silicon channel, gate metal or fixed charge, and the layer was put at the interface by hand. The potentials have no explicit long-range electrostatics. PET-MAD's energies favour large dipoles more than r²SCAN's do, so it probably exaggerates differences between layers. The slab's free faces can set its gap. The melt's height is fixed by an assumed volume for each oxide, which the added thickness mostly repeats.", "note": "This is one small glass. Its step scatters from glass to glass by 0.6 to 1.2 V, depending on the layer, so only the mean of many is a prediction. A state's shares are as the DFT code divides it among the atoms, and another division would give other shares.", "zero_of_the_shifts": "The blank only adds HfO₂ to HfO₂, which should shift nothing, yet its vacuum step lies 0.26 ± 0.05 V from that of the stack with no layer, for an unknown cause. So the zero of these shifts is unsure by about that much, and those from the blank were mostly more negative than the measured ones. This layer's mean shift is negative from the blank and positive from the stack with no layer, so the calculation doesn't show which way it moves a threshold.", "threshold_shift_of_all_cells_V": {"mean": -0.251, "standard_error": 0.067, "cells": 125, "mean_from_the_stack_with_no_layer": 0.015}, "r2SCAN": {"vacuum_step_hafnia_less_silica_eV": 0.787, "slab_gap_eV": 1.588, "highest_filled_state_shares": {"O": 0.96, "Si": 0.0, "Hf": 0.04, "Nb": 0.0, "W": 0.0}, "lowest_empty_state_shares": {"O": 0.34, "Si": 0.02, "Hf": 0.03, "Nb": 0.57, "W": 0.03}, "threshold_shift_V": -1.522, "largest_force_left_eV_per_angstrom": 0.094, "dopants": {"Nb": {"effective_coordination_number": 4.76, "oxygen_bond_angstrom": 1.939, "share_of_its_oxygens_on_Si": 0.41, "share_of_its_oxygens_on_Hf": 0.59}, "W": {"effective_coordination_number": 4.22, "oxygen_bond_angstrom": 1.815, "share_of_its_oxygens_on_Si": 0.06, "share_of_its_oxygens_on_Hf": 0.76}}, "Si_O_Si_bridges": 42, "oxygens_on_one_Si": 12, "O_O_bonds": 0}, "structure_from_the_learned_potentials": {"cell_angstrom": [10.5, 10.5, 30.0], "elements": "O O Si O O O O O O O Si O O O Si Si O O Si Si O O Si Si O O Si O Si Si O Si Si Si Si Si O Si Si O Si O Si O O O O O Si O O O O O O Si O O O O O O O Si O O Si O O O O O O Hf Hf Hf O O O Hf O O O O O Hf O O O Hf Hf Hf O O O Hf O O O O O Hf O O O O O O O Hf O O O O Hf O Hf O O Hf Hf O O O Hf O O O O O Hf O Hf Hf Hf Hf O Hf O O O Hf O Hf O O O O O Nb O O O W O W O Nb O O O O Nb O O O O O W W O Nb O O", "tags": "101000101101001011110110100000111000111111111010111100001000001000010111221122212111221111121222212112122121221211111212211122222221111211122221111111111111111111111111111111", "positions_angstrom": [[8.672, 8.529, 10.007], [10.096, 2.97, 5.977], [1.211, 10.105, 11.215], [10.276, 7.886, 8.1], [8.275, 9.634, 7.457], [0.673, 5.413, 7.219], [8.157, 4.959, 10.33], [6.567, 9.819, 5.312], [1.239, 6.411, 9.688], [0.949, 1.061, 12.054], [7.968, 6.648, 6.326], [6.247, 2.687, 13.804], [10.433, 0.871, 7.522], [6.603, 4.826, 8.318], [7.629, 8.697, 14.023], [10.237, 1.318, 5.967], [4.979, 5.181, 13.313], [8.875, 2.466, 10.484], [8.324, 1.511, 11.616], [1.683, 5.05, 10.43], [8.426, 7.992, 5.47], [3.467, 2.308, 11.024], [6.073, 0.021, 12.281], [3.906, 7.888, 7.876], [4.423, 7.11, 11.734], [9.047, 0.356, 5.343], [1.273, 0.52, 8.353], [5.052, 3.951, 6.497], [8.095, 9.594, 5.844], [8.754, 8.41, 8.409], [5.363, 4.782, 10.724], [5.224, 7.96, 10.604], [3.091, 2.72, 9.482], [2.573, 0.771, 5.813], [4.541, 2.48, 6.947], [5.128, 10.182, 5.977], [2.778, 10.029, 11.555], [0.813, 2.623, 17.382], [9.19, 8.962, 11.468], [8.453, 8.205, 12.693], [6.648, 5.385, 9.856], [7.131, 10.232, 13.528], [4.368, 5.471, 11.838], [2.597, 4.238, 9.361], [8.566, 8.869, 15.337], [2.347, 10.496, 7.248], [1.486, 7.585, 20.495], [4.578, 6.407, 7.727], [9.367, 3.907, 9.972], [0.266, 4.295, 10.742], [6.409, 6.987, 10.068], [8.963, 0.051, 11.45], [7.896, 7.128, 7.895], [5.435, 1.147, 6.659], [3.135, 2.264, 6.151], [9.962, 4.317, 6.939], [0.729, 3.453, 13.902], [4.354, 2.448, 8.554], [2.32, 7.533, 7.637], [6.473, 6.124, 5.969], [8.878, 5.3, 6.216], [1.109, 0.936, 5.132], [4.233, 8.387, 9.393], [0.96, 6.769, 8.113], [9.624, 3.639, 8.386], [4.681, 8.892, 6.862], [5.628, 5.337, 7.12], [1.82, 1.861, 9.041], [3.78, 10.468, 5.053], [0.296, 8.873, 11.754], [4.704, 0.452, 13.018], [0.936, 10.074, 9.611], [5.658, 5.605, 22.936], [6.913, 2.103, 24.518], [0.178, 1.617, 14.006], [3.015, 0.554, 19.844], [8.381, 5.607, 23.123], [5.659, 2.104, 22.935], [5.621, 0.354, 24.892], [5.954, 6.356, 17.883], [5.619, 7.36, 24.892], [0.902, 1.634, 18.617], [2.353, 5.274, 20.219], [7.426, 5.133, 18.435], [0.366, 3.856, 24.884], [9.497, 7.355, 23.411], [8.788, 2.004, 13.1], [4.356, 5.201, 18.7], [3.269, 9.193, 19.29], [0.146, 2.025, 20.66], [0.092, 9.024, 20.778], [6.915, 9.102, 24.518], [4.198, 7.505, 21.342], [3.133, 2.106, 23.132], [5.661, 9.1, 22.934], [9.496, 3.855, 23.41], [0.367, 0.355, 24.885], [3.548, 5.038, 15.206], [8.383, 9.104, 23.124], [2.174, 2.732, 20.499], [8.389, 10.384, 17.757], [4.245, 7.358, 23.422], [5.423, 7.599, 19.273], [8.062, 7.353, 24.94], [2.808, 3.855, 24.944], [9.614, 7.282, 21.285], [5.62, 3.858, 24.893], [1.323, 2.004, 15.928], [8.06, 3.855, 24.936], [1.658, 9.104, 24.517], [10.089, 3.909, 21.237], [0.366, 7.355, 24.885], [2.98, 8.216, 14.844], [5.878, 9.269, 11.302], [0.387, 5.757, 20.858], [1.892, 3.926, 17.366], [5.428, 9.108, 20.694], [0.409, 5.599, 22.928], [1.366, 0.175, 20.801], [1.659, 5.603, 24.516], [6.914, 5.605, 24.517], [7.335, 3.164, 16.006], [4.308, 0.281, 21.27], [8.922, 2.288, 19.493], [9.496, 0.356, 23.412], [3.131, 9.108, 23.132], [2.807, 0.356, 24.947], [3.131, 5.607, 23.13], [0.406, 2.103, 22.93], [8.062, 0.354, 24.939], [4.247, 0.356, 23.423], [9.429, 0.367, 21.093], [4.682, 6.906, 14.886], [7.693, 0.575, 19.505], [3.31, 7.176, 19.61], [4.247, 3.858, 23.42], [10.013, 7.048, 16.788], [5.183, 1.192, 17.43], [0.99, 5.342, 15.482], [0.408, 9.1, 22.93], [8.379, 2.104, 23.123], [1.66, 2.105, 24.516], [2.805, 7.355, 24.945], [8.153, 3.445, 17.982], [3.126, 2.659, 13.811], [9.958, 3.456, 17.084], [7.598, 7.787, 17.632], [4.738, 7.445, 16.687], [9.974, 8.74, 18.809], [5.374, 3.899, 14.961], [3.49, 0.008, 16.678], [5.63, 10.491, 18.98], [9.277, 1.137, 15.356], [0.72, 5.819, 17.277], [4.529, 2.802, 16.172], [2.311, 9.688, 15.613], [10.446, 5.364, 18.864], [2.115, 3.795, 15.197], [6.282, 7.862, 14.206], [3.889, 2.223, 18.755], [2.744, 5.168, 11.686], [1.907, 0.24, 14.172], [7.52, 1.64, 14.905], [0.777, 9.409, 16.395], [2.088, 6.792, 17.739], [7.331, 9.479, 20.585], [6.375, 0.599, 15.902], [6.048, 5.453, 15.791], [9.003, 8.725, 17.251], [3.511, 3.832, 19.78], [6.693, 2.132, 18.376], [3.096, 1.263, 12.52], [4.567, 3.81, 21.13], [6.717, 1.275, 11.487]]}, "structure_after_r2SCAN": {"cell_angstrom": [10.5, 10.5, 30.0], "elements": "O O Si O O O O O O O Si O O O Si Si O O Si Si O O Si Si O O Si O Si Si O Si Si Si Si Si O Si Si O Si O Si O O O O O Si O O O O O O Si O O O O O O O Si O O Si O O O O O O Hf Hf Hf O O O Hf O O O O O Hf O O O Hf Hf Hf O O O Hf O O O O O Hf O O O O O O O Hf O O O O Hf O Hf O O Hf Hf O O O Hf O O O O O Hf O Hf Hf Hf Hf O Hf O O O Hf O Hf O O O O O Nb O O O W O W O Nb O O O O Nb O O O O O W W O Nb O O", "tags": "101000101101001011110110100000111000111111111010111100001000001000010111221122212111221111121222212112122121221211111212211122222221111211122221111111111111111111111111111111", "positions_angstrom": [[8.604, 8.538, 9.994], [10.096, 2.97, 5.977], [1.107, 10.072, 11.186], [10.276, 7.886, 8.1], [8.275, 9.634, 7.457], [0.673, 5.413, 7.219], [8.14, 4.956, 10.327], [6.567, 9.819, 5.312], [1.213, 6.388, 9.682], [0.842, 1.051, 11.966], [7.968, 6.648, 6.326], [5.982, 2.592, 13.793], [10.433, 0.871, 7.522], [6.603, 4.826, 8.318], [7.394, 8.653, 13.98], [10.237, 1.318, 5.967], [4.879, 5.102, 13.28], [8.772, 2.449, 10.461], [8.174, 1.514, 11.601], [1.641, 5.013, 10.408], [8.426, 7.992, 5.47], [3.433, 2.294, 11.02], [5.913, 0.019, 12.252], [3.906, 7.888, 7.876], [4.366, 7.051, 11.691], [9.047, 0.356, 5.343], [1.273, 0.52, 8.353], [5.052, 3.951, 6.497], [8.095, 9.594, 5.844], [8.754, 8.41, 8.409], [5.341, 4.749, 10.704], [5.178, 7.93, 10.599], [3.087, 2.71, 9.486], [2.573, 0.771, 5.813], [4.541, 2.48, 6.947], [5.128, 10.182, 5.977], [2.662, 9.968, 11.54], [0.402, 2.471, 17.32], [9.066, 8.966, 11.478], [8.302, 8.204, 12.685], [6.628, 5.371, 9.862], [6.944, 10.21, 13.516], [4.312, 5.418, 11.805], [2.569, 4.221, 9.332], [8.256, 8.802, 15.338], [2.347, 10.496, 7.248], [0.882, 7.413, 20.513], [4.578, 6.407, 7.727], [9.325, 3.876, 9.973], [0.231, 4.254, 10.727], [6.375, 6.969, 10.061], [8.837, 0.054, 11.476], [7.896, 7.128, 7.895], [5.435, 1.147, 6.659], [3.135, 2.264, 6.151], [9.962, 4.317, 6.939], [0.534, 3.376, 13.859], [4.354, 2.448, 8.554], [2.32, 7.533, 7.637], [6.473, 6.124, 5.969], [8.878, 5.3, 6.216], [1.109, 0.936, 5.132], [4.212, 8.39, 9.383], [0.96, 6.769, 8.113], [9.624, 3.639, 8.386], [4.681, 8.892, 6.862], [5.628, 5.337, 7.12], [1.821, 1.851, 9.034], [3.78, 10.468, 5.053], [0.168, 8.862, 11.735], [4.539, 0.403, 12.982], [0.884, 10.047, 9.571], [4.942, 5.435, 22.863], [6.197, 1.933, 24.444], [-0.055, 1.556, 13.983], [2.36, 0.386, 19.688], [7.665, 5.437, 23.049], [4.943, 1.933, 22.862], [4.905, 0.184, 24.819], [5.392, 6.198, 17.917], [4.903, 7.19, 24.818], [0.433, 1.403, 18.489], [1.707, 5.107, 20.125], [6.858, 4.982, 18.497], [-0.35, 3.685, 24.81], [8.781, 7.185, 23.337], [8.58, 2.027, 13.081], [3.771, 5.066, 18.636], [2.631, 9.031, 19.139], [-0.428, 1.859, 20.656], [-0.499, 8.849, 20.751], [6.199, 8.932, 24.444], [3.55, 7.374, 21.272], [2.417, 1.936, 23.058], [4.946, 8.93, 22.86], [8.78, 3.685, 23.336], [-0.349, 0.184, 24.811], [3.261, 4.972, 15.044], [7.667, 8.934, 23.05], [1.548, 2.58, 20.389], [7.87, 10.188, 17.78], [3.529, 7.188, 23.348], [4.812, 7.481, 19.225], [7.347, 7.183, 24.867], [2.092, 3.685, 24.87], [8.969, 7.121, 21.191], [4.904, 3.687, 24.819], [0.987, 1.917, 15.869], [7.344, 3.685, 24.862], [0.942, 8.934, 24.444], [9.458, 3.74, 21.173], [-0.35, 7.185, 24.811], [2.796, 8.096, 14.56], [5.806, 9.245, 11.286], [-0.258, 5.594, 20.807], [1.476, 3.778, 17.402], [4.798, 8.986, 20.649], [-0.307, 5.429, 22.854], [0.762, 0.008, 20.736], [0.943, 5.433, 24.443], [6.199, 5.435, 24.444], [7.002, 3.124, 15.997], [3.623, 0.116, 21.158], [8.453, 2.113, 19.407], [8.78, 0.186, 23.338], [2.415, 8.938, 23.058], [2.091, 0.186, 24.873], [2.416, 5.437, 23.057], [-0.31, 1.933, 22.856], [7.346, 0.184, 24.866], [3.531, 0.186, 23.349], [8.805, 0.196, 21.019], [4.441, 6.835, 14.8], [7.124, 0.454, 19.491], [2.678, 7.037, 19.568], [3.532, 3.687, 23.347], [9.413, 6.806, 16.655], [4.722, 1.122, 17.39], [0.68, 5.205, 15.48], [-0.308, 8.93, 22.856], [7.663, 1.934, 23.05], [0.944, 1.934, 24.442], [2.089, 7.185, 24.871], [7.729, 3.376, 18.007], [2.871, 2.554, 13.784], [9.565, 3.367, 17.025], [7.068, 7.605, 17.637], [4.33, 7.34, 16.603], [9.544, 8.5, 18.702], [5.113, 3.827, 14.94], [3.195, -0.134, 16.535], [5.087, 10.4, 18.902], [9.006, 1.058, 15.317], [0.106, 5.611, 17.23], [4.109, 2.782, 16.103], [2.076, 9.493, 15.449], [9.78, 5.171, 18.806], [1.854, 3.73, 15.228], [6.056, 7.806, 14.125], [3.343, 2.074, 18.667], [2.695, 5.12, 11.657], [1.602, 0.137, 14.106], [7.237, 1.573, 14.923], [0.606, 9.101, 16.256], [1.424, 6.611, 17.761], [6.703, 9.35, 20.533], [6.046, 0.577, 15.884], [5.726, 5.376, 15.807], [8.463, 8.542, 17.255], [2.877, 3.688, 19.668], [6.238, 2.061, 18.313], [2.929, 1.233, 12.486], [3.908, 3.651, 21.035], [6.573, 1.257, 11.444]]}, "run_times": ["melt and quench of 2 cells with the learned potential PET-MAD, 64 runs (174 atoms): 2,181 to 5,642 s each on 4 vCPUs (AMD EPYC, Intel Xeon).", "r²SCAN relaxation, 128 runs (174 atoms): 111 to 949 s each on 16 vCPUs (AMD EPYC, Intel Xeon).", "HSE06 single point, 4 runs (174 atoms): 442 to 530 s each on 16 vCPUs (AMD EPYC)."]}